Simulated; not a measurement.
{"formula": "CaIrO3", "space_group": "Cmcm", "property": "relaxed structure and ground state", "method": {"name": "PBE0", "program": "dft", "in_general": "The crystal is relaxed with density functional theory in a plane-wave PAW code, using PBE0, a hybrid functional with a quarter of exact exchange, with spin. DFT starts from a learned potential's guess (PET-MAD or PET-OMat) where that lies near the starting structure, and from the starting structure too where the guess goes far. A few collinear magnetic orders are tried wherever a moment survives, and the relaxation keeps the starting symmetry unless such an order lowers it. All this is at 0 K, for perfectly ordered crystals, without zero-point energy, spin–orbit coupling, a Hubbard U or long-range dispersion forces. Here r²SCAN relaxes each crystal first and searches its magnetic orders. PBE0 then relaxes it again on a coarser k-mesh, and its energy is corrected to the usual mesh by the change that r²SCAN shows between the two. In HSE06, where we tested it, that leaves an error of about 2 meV per atom in an insulator, and up to 20 in a metal. Where both functionals give a crystal no moments and a gap of over 0.15 eV, and r²SCAN shows that the coarser mesh displaces its structure, that is corrected in the same way."}, "caution": "Some of these results are doubtful; see the notes after them.", "values": {"volume_Å3_per_atom": 11.26, "density_g_per_cm3": 8.27, "formation_energy_eV_per_atom": -1.759, "band_gap_eV": 2.1, "least_direct_gap_eV": 2.29, "magnetic_order": "antiferromagnetic", "net_spin_moment_μB_per_formula_unit": 0.0, "largest_atomic_spin_moment_μB": 0.48}, "structure": {"cell": {"a": 3.161, "b": 9.848, "c": 7.232}, "sites": [["Ca", "4c", 0, 0.2488, 0.25], ["Ir", "4a", 0, 0, 0], ["O", "4c", 0, 0.9221, 0.25], ["O", "8f", 0, 0.3757, 0.5489]], "relaxed_in": "PBE0", "starting_structure": "a measured one from the Crystallography Open Database", "before_relaxation": {"space_group": "Cmcm", "cell": {"a": 3.136, "b": 9.884, "c": 7.299}, "sites": [["Ca", "4c", 0, 0.2504, 0.25], ["Ir", "4a", 0, 0, 0], ["O", "4c", 0, 0.925, 0.25], ["O", "8f", 0, 0.3728, 0.5504]]}}, "measured": ["Measured at 293 K: a = 3.136 Å, b = 9.884 Å and c = 7.299 Å (Martin et al., American Mineralogist, 2007; COD 9010357). The relaxed volume is 0.5% smaller. In the measured cell, the relaxed fractional coordinates put every atom within 0.04 Å of its measured place."], "notes_on_the_results": {"notes": ["Relaxed CaIrO₃: space group Cmcm, 10 atoms in the primitive cell, 11.26 Å³ per atom, 8.27 g/cm³", "Neighbours: Ca has 8 O (2 at 2.33, 4 at 2.47 and 2 at 2.50 Å) [1 more O at 3.22 Å]. Ir has 6 O (2 at 1.96 and 4 at 2.03 Å) [IrO₆ octahedron, angles 78 to 102°]. O1 has 2 Ir at 1.96 Å (134° apart) and 2 Ca at 2.33 Å. O2 has 2 Ir at 2.03 Å (102° apart) and 3 Ca (2 at 2.47 and 1 at 2.50 Å). The shortest Ca–Ir distance is 3.05 Å, Ca–Ca 3.16 Å and Ir–Ir 3.16 Å.", "Formation energy: −1.759 eV per atom, from fcc Ca (space group Fm-3m), fcc Ir (space group Fm-3m) and O₂ molecules.", "Magnetism: undecided, since PBE0 can't rank its best parallel and opposed orders. The results here are for the one that is antiferromagnetic, with no net moment. Spins are opposed in all of the Ir–Ir pairs at 3.16 Å and in all at 3.62 Å. The spins form alternating (112) layers, 2.3 Å apart. The moments within atomic spheres, whose radii are about 0.4 of each atom's shortest bond and so grow with it, are Ir ±0.48 μB. r²SCAN's lowest order has no gap, so the orders were also searched in r²SCAN with a U, and its best with opposed spins was then relaxed in PBE0, as were parallel spins. In PBE0 it lies 83 meV per Ir below them, give or take 100 on these k-meshes, which is too little to rank them. The order that can't be ranked against this one has a net moment. Only one of the two has a gap, so they may differ in the state of their orbitals and not just in the coupling of their spins. So that difference isn't given as the energy between orders. In r²SCAN itself, the best order with opposed spins lies 2.2 meV per Ir below parallel spins.", "PBE0 began from r²SCAN's result, and ran on a coarser k-mesh. r²SCAN makes this crystal a metal, unlike PBE0, so it can't correct the energy for that mesh, which may leave it off by a few meV per atom.", "r²SCAN had relaxed the crystal to 11.30 Å³ per atom.", "The first relaxation, in r²SCAN, ended with no gap, so PBE0 was also started from the starting structure. That start ended within 4 meV per atom of the first, which is too near to rank them on these k-meshes. The first one's result is given.", "Band gap (PBE0): 2.10 eV, indirect. The least direct gap is 2.29 eV. That is in the zone of the magnetic cell, which is twice as large as the crystal's primitive cell and folds its bands. On this structure r²SCAN has no gap."]}, "run_times": {"this_calculation": ["r²SCAN single point, 32 runs: from 5 s (10 atoms, 162 k-points, light settings) to 6.2 min (20 atoms, 432 k-points, spin-polarised) on 4 vCPUs, summing to 19 min.", "r²SCAN single point, 21 runs (spin-polarised): from 8 s (20 atoms, 96 k-points) to 3.3 min (20 atoms, 408 k-points) on 16 vCPUs, summing to 11 min.", "r²SCAN relaxation, 4 runs (spin-polarised): from 28 s (10 atoms, 400 k-points, 6 steps) to 83 s (20 atoms, 192 k-points, 5 steps) on 4 vCPUs, summing to 3.3 min.", "r²SCAN relaxation (20 atoms, 180 k-points, spin-polarised, 11 steps): 40 s on 16 vCPUs (AMD EPYC).", "r²SCAN relaxation (20 atoms, 432 k-points, spin-polarised, 4 steps): 4 s on one H100 GPU.", "r²SCAN+U single point, 34 runs: from 6 s (10 atoms, 162 k-points, light settings) to 32 s (20 atoms, 80 k-points, spin-polarised, light settings) on 4 vCPUs, summing to 6.2 min.", "r²SCAN+U single point, 10 runs (spin-polarised): from 6 s (20 atoms, 72 k-points, light settings) to 20 s (20 atoms, 96 k-points, light settings) on 16 vCPUs (AMD EPYC), summing to 1.9 min.", "r²SCAN+U search for the lowest filling of the orbitals, 4 runs (spin-polarised, light settings): from 9 s (20 atoms, 12 k-points) to 55 s (10 atoms, 24 k-points) on 4 vCPUs (AMD EPYC), summing to 2.0 min.", "r²SCAN+U single point (20 atoms, 80 k-points, spin-polarised, light settings): 14 s on 4 vCPUs (AMD EPYC).", "PBE0 single point, 6 runs (20 atoms, 96 k-points, spin-polarised): 4.4 to 11 min each on 32 vCPUs, summing to 48 min.", "PBE0 single point, 4 runs (10 atoms, 192 k-points, spin-polarised): 4.2 to 7.3 min each on 16 vCPUs, summing to 22 min.", "PBEsol+U single point, 5 runs (20 atoms, 15 k-points, spin-polarised): 7 to 39 s each on 4 vCPUs (AMD EPYC), summing to 82 s.", "PBEsol+U search for the lowest filling of the orbitals, 6 runs (spin-polarised, light settings): from 15 s (10 atoms, 24 k-points) to 3.1 min (20 atoms, 15 k-points) on 4 vCPUs (AMD EPYC), summing to 7.3 min.", "PBEsol+U single point, 19 runs (spin-polarised): from 3 s (10 atoms, 24 k-points) to 30 s (20 atoms, 15 k-points) on 4 vCPUs, summing to 3.1 min.", "PBE0 single point, 2 runs (20 atoms, 96 k-points, spin-polarised): 2.0 to 2.4 min each on 32 vCPUs (AMD EPYC).", "PBE0 single point (20 atoms, 72 k-points, spin-polarised): 70 s on 16 vCPUs (Intel Xeon).", "PBE0 relaxation, 2 runs (20 atoms, 96 k-points, spin-polarised): 3.4 min (6 steps) and 5.8 min (5 steps) on 32 vCPUs (AMD EPYC).", "PBE0 relaxation, 2 runs (20 atoms, 96 k-points, spin-polarised): 30 min (6 steps) and 54 min (7 steps) on 32 vCPUs.", "PBE0 relaxation, 2 runs (10 atoms, 192 k-points, spin-polarised, 6 steps): 11 to 18 min each on 16 vCPUs.", "r²SCAN single point with band energies (20 atoms, 400 k-points, bands at 309 k-points, spin-polarised): 1.7 min on 16 vCPUs (AMD EPYC).", "PBE0 single point with band energies (20 atoms, 72 k-points, bands at 7 k-points, spin-polarised): 94 s on 16 vCPUs (AMD EPYC).", "Together these used 99 vCPU-hours and 4 s of an H100."]}}